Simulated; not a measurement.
{"formula": "GdPd2Si", "space_group": "Pnma", "property": "magnetic ground state among collinear orders", "method": {"name": "r²SCAN", "program": "dft", "known_error": "On compounds whose moments are Gd's in our tests, it told rightly whether a magnet has a net moment or is an antiferromagnet in 74 of 88, and gave a net moment to 14 of the 68 antiferromagnets. Its competing phases and elements may have used any of our builds. Put on one zero, their energies agreed within 0.13 meV per atom in nine of ten, but about one magnetic run in fifty ended in another state."}, "notes": ["The moments are spins alone, and a site's is that within a sphere whose radius is about 0.4 of its atom's shortest bond.", "The polarisation is averaged over about 0.1 eV.", "r²SCAN can choose the wrong magnetic order in a metal."], "caution": "Some of these results are doubtful; see the notes after them.", "values": {"magnetic_order": "ferromagnetic", "kind_of_order_is_decided_in_this_method": false, "net_moment_μB_per_formula_unit": 7.23, "magnetisation_T": 1.18, "site_moments_μB": {"Gd": 7.08}, "spin_polarisation_at_fermi_level_percent": 23, "list_of_orders": [{"order": "parallel spins", "energy_meV_per_magnetic_atom": 0}, {"order": "spins opposed in half of the Gd–Gd pairs at 3.83 Å and all at 3.90 Å", "energy_meV_per_magnetic_atom": 2.2}, {"order": "spins opposed in all of the Gd–Gd pairs at 3.83 Å and half at 3.90 Å", "energy_meV_per_magnetic_atom": 3.4}, {"order": "spins opposed in none of the Gd–Gd pairs at 3.83 Å and all at 3.90 Å", "energy_meV_per_magnetic_atom": 4.5}]}, "structure": {"cell": {"a": 7.427, "b": 6.907, "c": 5.554}, "sites": [["Gd", "4c", 0.0312, 0.25, 0.1439], ["Pd", "8d", 0.1752, 0.0519, 0.5939], ["Si", "4c", 0.3766, 0.25, 0.8539]], "relaxed_in": "r²SCAN", "starting_structure": "a calculated one from the Open Quantum Materials Database"}, "ground_state": {"method": "r²SCAN", "program": "dft", "energy_above_hull_meV_per_atom": 0}, "notes_on_the_results": {"notes": ["By their coarse meshes of k-points, the list's energies can be several meV off.", "The magnetic order is undecided, since the lowest states are too close to rank with confidence. One of them has opposed spins and no net moment, and the values are for another.", "This is the lowest state found from 14 collinear starts. The list's distances and energies, per Gd, are from rougher runs with fewer k-points, on the structure relaxed from parallel spins. With the two compared states relaxed and with the full k-points, the best other state lies 2.8 meV per Gd higher. The list leaves out further states, from +4.8 up."]}}